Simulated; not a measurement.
{"material": "amorphous SiO₂/largely crystalline HfO₂ with an oxide layer of 75% W and 25% Y", "family": "dipole layers between amorphous silica and largely crystalline hafnia", "design": {"dopant": "Y", "codopant": "W", "share": 75}, "added_cations_1e14_per_cm2": {"W": 5.44, "Y": 1.81}, "method": "Learned potentials made this structure. NEP89 quenched the two films, and PET-MAD relaxed them, and then, with every mass set to 25 u, melted the middle of the stack at 5000 K, held it at 3200 K for 4.5 ps, cooled it to 1400 K in 9 ps and then to 100 K, and relaxed it. r²SCAN at 500 eV (PAW, Γ point, dipole correction) then relaxed it for up to 12 steps, towards 0.12 eV/Å. Atoms tagged 0 stayed where the potentials put them, and those tagged 2 moved as one body. The undoped stacks' and crystalline oxides' values were calculated beforehand in the DFT code, with the same PAW files. A threshold shift is the vacuum step of a blank, which is the same stack with a layer of HfO₂, less this stack's.", "check_against_measurements": "This method missed its check: for six elements, differences between mean shifts were 0.32 V off, where 0.25 was allowed and predicting no change gives 0.44. That supports a large change's direction, and not its size. The other quantities are unchecked. No measured shift was compared for W. Measured with Y alone, in other stacks: −0.14 V for 0.1 nm of its oxide, and −0.22 V for 0.7 nm (Zheng et al., IEEE Transactions on Electron Devices, 2022).", "limits": "There is no silicon channel, gate metal or fixed charge, and the layer was put at the interface by hand. The potentials have no explicit long-range electrostatics. PET-MAD's energies favour large dipoles more than r²SCAN's do, so it probably exaggerates differences between layers. The slab's free faces can set its gap. The melt's height is fixed by an assumed volume for each oxide, which the added thickness mostly repeats.", "note": "This is one small glass. Its step scatters from glass to glass by 0.6 to 1.2 V, depending on the layer, so only the mean of many is a prediction. A state's shares are as the DFT code divides it among the atoms, and another division would give other shares.", "zero_of_the_shifts": "The blank only adds HfO₂ to HfO₂, which should shift nothing, yet its vacuum step lies 0.26 ± 0.05 V from that of the stack with no layer, for an unknown cause. So the zero of these shifts is unsure by about that much, and those from the blank were mostly more negative than the measured ones. This layer's mean shift is negative from the blank and positive from the stack with no layer, so the calculation doesn't show which way it moves a threshold.", "threshold_shift_of_all_cells_V": {"mean": -0.235, "standard_error": 0.076, "cells": 127, "mean_from_the_stack_with_no_layer": 0.027}, "r2SCAN": {"vacuum_step_hafnia_less_silica_eV": -1.482, "slab_gap_eV": 3.336, "highest_filled_state_shares": {"O": 0.95, "Si": 0.0, "Hf": 0.04, "W": 0.0, "Y": 0.0}, "lowest_empty_state_shares": {"O": 0.4, "Si": 0.0, "Hf": 0.02, "W": 0.57, "Y": 0.01}, "threshold_shift_V": 0.1, "largest_force_left_eV_per_angstrom": 0.245, "dopants": {"W": {"effective_coordination_number": 4.45, "oxygen_bond_angstrom": 1.836, "share_of_its_oxygens_on_Si": 0.12, "share_of_its_oxygens_on_Hf": 0.4}, "Y": {"effective_coordination_number": 5.98, "oxygen_bond_angstrom": 2.279, "share_of_its_oxygens_on_Si": 0.1, "share_of_its_oxygens_on_Hf": 0.4}}, "Si_O_Si_bridges": 46, "oxygens_on_one_Si": 4, "O_O_bonds": 0}, "structure_from_the_learned_potentials": {"cell_angstrom": [10.5, 10.5, 31.0], "elements": "O O O O O O O O Si O Si O O O Si O Si O O Si O Si O O Si Si Si O O O Si O O O Si O Si O O O Si O O O O O O O O Si Si Si Si O Si O O O O Si O O Si O Si O Si O O O Si Si Hf O O Hf Hf O O O O Hf O O O O O Hf O Hf O O O O Hf O O Hf O Hf O Hf O O O O O O Hf O O O O Hf Hf Hf O Hf O O Hf O O O Hf O Hf O O O Hf Hf O O Hf O Hf O O O Hf O Hf O W O W O O O O O O Y O W W O W O O O O O O Y O O O O O W O", "tags": "00101010110110110010100000011110010101010110100010100010111100111010101121212222121221211112112121121212221122221211212211212212212211211112121111111111111111111111111111111", "positions_angstrom": [[5.346, 7.885, 5.812], [6.791, 5.822, 6.212], [6.304, 0.83, 10.501], [0.037, 2.566, 7.028], [6.245, 5.939, 12.414], [3.437, 4.273, 8.446], [8.562, 4.807, 12.387], [1.665, 0.792, 6.059], [3.73, 8.573, 11.756], [8.678, 10.203, 10.449], [1.586, 2.216, 6.822], [7.272, 5.236, 10.124], [0.252, 8.85, 11.253], [2.336, 8.826, 7.558], [7.25, 10.278, 9.702], [1.898, 2.978, 10.5], [7.77, 0.373, 6.66], [4.191, 5.452, 6.188], [6.458, 3.333, 11.52], [1.474, 7.513, 8.034], [4.748, 1.794, 12.369], [8.383, 5.905, 6.482], [7.542, 0.557, 8.256], [5.347, 9.317, 8.008], [9.937, 8.491, 6.272], [5.214, 8.133, 9.123], [2.143, 9.734, 6.197], [0.31, 3.554, 12.374], [9.318, 6.407, 17.055], [7.356, 7.071, 19.172], [9.84, 10.158, 11.559], [5.153, 6.782, 8.207], [8.458, 3.424, 8.347], [2.199, 1.789, 12.927], [2.932, 2.97, 9.261], [4.035, 8.273, 10.183], [5.375, 6.476, 6.61], [7.459, 8.15, 13.611], [8.534, 5.994, 8.107], [2.45, 7.642, 12.075], [9.028, 3.075, 6.849], [1.484, 7.073, 18.023], [9.851, 4.65, 10.112], [8.937, 9.77, 6.361], [0.346, 6.209, 11.87], [9.098, 7.178, 5.735], [3.725, 9.862, 5.756], [1.899, 6.135, 7.255], [9.222, 10.028, 13.058], [8.52, 4.809, 9.217], [6.143, 7.301, 13.285], [2.922, 4.879, 7.016], [5.168, 9.394, 6.379], [10.449, 7.977, 7.726], [8.861, 8.832, 14.118], [0.84, 8.941, 5.492], [6.625, 8.723, 9.849], [0.21, 1.034, 11.416], [9.986, 7.713, 14.157], [1.152, 2.299, 11.794], [6.382, 10.398, 5.946], [2.355, 1.893, 8.208], [1.092, 7.475, 11.185], [4.38, 2.499, 9.88], [5.491, 2.132, 10.995], [8.192, 1.866, 6.152], [3.572, 0.931, 12.992], [2.261, 3.598, 6.224], [1.508, 7.205, 9.629], [8.988, 4.465, 5.997], [10.046, 4.816, 11.718], [7.101, 4.799, 11.672], [3.909, 2.372, 25.082], [4.081, 9.522, 19.671], [2.62, 4.125, 25.452], [5.448, 7.834, 19.973], [1.244, 4.124, 23.982], [0.122, 9.374, 23.686], [7.901, 5.867, 23.492], [7.896, 9.369, 23.491], [5.695, 0.725, 17.95], [3.906, 9.372, 25.083], [9.445, 8.946, 18.669], [5.375, 5.873, 23.684], [5.06, 7.622, 25.503], [9.592, 2.469, 19.949], [2.648, 9.372, 23.5], [5.38, 3.995, 19.934], [7.349, 4.724, 19.567], [0.259, 4.091, 20.357], [6.956, 2.096, 19.608], [7.866, 7.621, 25.444], [6.753, 0.725, 21.832], [4.348, 2.246, 19.925], [1.243, 7.625, 23.984], [9.289, 7.76, 21.296], [2.615, 0.622, 25.454], [2.818, 9.415, 21.402], [1.477, 7.643, 21.797], [3.912, 5.872, 25.08], [3.336, 4.324, 18.681], [6.495, 4.124, 23.977], [4.044, 0.535, 21.704], [10.306, 7.625, 25.507], [5.062, 4.123, 25.505], [2.618, 7.625, 25.456], [6.725, 9.465, 19.932], [9.226, 4.209, 21.724], [9.154, 9.372, 25.075], [2.651, 5.876, 23.499], [0.124, 2.375, 23.686], [5.37, 9.375, 23.687], [1.546, 4.111, 21.926], [9.156, 2.374, 25.076], [5.452, 0.594, 20.138], [0.356, 0.848, 20.052], [5.058, 0.624, 25.507], [2.976, 2.342, 21.45], [7.864, 0.625, 25.44], [10.304, 0.623, 25.504], [0.38, 7.483, 20.058], [6.566, 6.104, 16.904], [7.867, 4.126, 25.453], [6.737, 7.528, 21.77], [6.487, 0.624, 23.975], [7.898, 2.381, 23.492], [8.034, 9.334, 21.427], [0.127, 5.875, 23.691], [10.309, 4.122, 25.506], [1.484, 0.59, 21.821], [1.241, 0.624, 23.982], [9.156, 5.871, 25.078], [6.677, 4.011, 21.756], [9.634, 5.822, 19.76], [6.49, 7.624, 23.974], [4.829, 5.914, 20.12], [3.137, 5.862, 21.473], [4.654, 7.715, 18.02], [4.13, 0.645, 14.49], [2.65, 2.37, 23.5], [8.062, 5.851, 21.209], [5.372, 2.375, 23.687], [8.096, 2.429, 21.338], [1.697, 5.811, 20.036], [1.989, 5.173, 17.916], [6.335, 1.804, 15.877], [4.97, 0.408, 16.178], [1.399, 9.355, 19.804], [0.654, 9.174, 16.52], [0.595, 4.163, 18.292], [9.259, 0.388, 21.231], [5.665, 3.472, 17.902], [8.722, 9.499, 15.644], [2.612, 9.09, 17.844], [4.022, 7.756, 21.517], [4.642, 6.999, 16.295], [7.001, 2.34, 17.553], [1.597, 2.406, 20.011], [9.647, 10.015, 17.267], [5.468, 6.804, 14.665], [1.634, 5.152, 16.147], [0.388, 0.656, 18.009], [8.385, 0.904, 17.491], [5.487, 9.261, 15.99], [4.013, 5.439, 16.581], [0.656, 7.083, 15.761], [4.048, 4.077, 21.614], [8.139, 3.775, 17.37], [3.368, 0.4, 16.952], [3.326, 10.096, 12.099], [5.046, 8.251, 12.598], [7.918, 5.772, 17.965], [3.069, 7.817, 15.885]]}, "structure_after_r2SCAN": {"cell_angstrom": [10.5, 10.5, 31.0], "elements": "O O O O O O O O Si O Si O O O Si O Si O O Si O Si O O Si Si Si O O O Si O O O Si O Si O O O Si O O O O O O O O Si Si Si Si O Si O O O O Si O O Si O Si O Si O O O Si Si Hf O O Hf Hf O O O O Hf O O O O O Hf O Hf O O O O Hf O O Hf O Hf O Hf O O O O O O Hf O O O O Hf Hf Hf O Hf O O Hf O O O Hf O Hf O O O Hf Hf O O Hf O Hf O O O Hf O Hf O W O W O O O O O O Y O W W O W O O O O O O Y O O O O O W O", "tags": "00101010110110110010100000011110010101010110100010100010111100111010101121212222121221211112112121121212221122221211212211212212212211211112121111111111111111111111111111111", "positions_angstrom": [[5.346, 7.885, 5.812], [6.791, 5.822, 6.212], [6.27, 0.83, 10.483], [0.037, 2.566, 7.028], [6.124, 5.913, 12.332], [3.437, 4.273, 8.446], [8.497, 4.816, 12.37], [1.665, 0.792, 6.059], [3.641, 8.564, 11.705], [8.649, 10.213, 10.446], [1.586, 2.216, 6.822], [7.236, 5.166, 10.102], [0.217, 8.85, 11.232], [2.336, 8.826, 7.558], [7.226, 10.282, 9.696], [1.812, 2.976, 10.444], [7.77, 0.373, 6.66], [4.191, 5.452, 6.188], [6.384, 3.307, 11.583], [1.474, 7.513, 8.034], [4.778, 1.629, 12.467], [8.383, 5.905, 6.482], [7.542, 0.557, 8.256], [5.347, 9.317, 8.008], [9.937, 8.491, 6.272], [5.214, 8.133, 9.123], [2.143, 9.734, 6.197], [0.264, 3.564, 12.372], [8.767, 5.856, 17.078], [6.754, 6.48, 19.155], [9.782, 10.129, 11.576], [5.153, 6.782, 8.207], [8.458, 3.424, 8.347], [2.19, 1.83, 12.852], [2.932, 2.97, 9.261], [4.012, 8.246, 10.153], [5.375, 6.476, 6.61], [7.239, 8.03, 13.624], [8.534, 5.994, 8.107], [2.39, 7.613, 12.048], [9.028, 3.075, 6.849], [0.852, 6.457, 18.067], [9.838, 4.656, 10.114], [8.937, 9.77, 6.361], [0.276, 6.218, 11.867], [9.098, 7.178, 5.735], [3.725, 9.862, 5.756], [1.899, 6.135, 7.255], [9.104, 9.883, 13.039], [8.52, 4.809, 9.217], [5.919, 7.202, 13.29], [2.922, 4.879, 7.016], [5.168, 9.394, 6.379], [10.449, 7.977, 7.726], [8.659, 8.69, 14.07], [0.84, 8.941, 5.492], [6.612, 8.723, 9.854], [0.13, 1.027, 11.492], [9.733, 7.521, 14.137], [1.096, 2.31, 11.758], [6.382, 10.398, 5.946], [2.355, 1.893, 8.208], [1.035, 7.466, 11.168], [4.315, 2.491, 9.991], [5.446, 2.08, 11.075], [8.192, 1.866, 6.152], [3.47, 0.852, 12.948], [2.261, 3.598, 6.224], [1.473, 7.186, 9.623], [8.988, 4.465, 5.997], [9.991, 4.821, 11.719], [7.03, 4.776, 11.656], [3.23, 1.67, 25.096], [3.473, 8.838, 19.643], [1.941, 3.424, 25.466], [4.814, 7.147, 19.913], [0.564, 3.422, 23.996], [-0.558, 8.673, 23.7], [7.222, 5.166, 23.506], [7.216, 8.668, 23.505], [5.072, 0.174, 17.961], [3.226, 8.67, 25.097], [8.872, 8.53, 18.762], [4.695, 5.172, 23.698], [4.381, 6.921, 25.517], [8.949, 1.759, 20.006], [1.968, 8.671, 23.514], [4.788, 3.346, 20.014], [6.708, 4.156, 19.603], [-0.4, 3.394, 20.355], [6.304, 1.484, 19.685], [7.186, 6.919, 25.458], [6.082, 0.032, 21.851], [3.696, 1.623, 19.942], [0.564, 6.924, 23.998], [8.651, 7.104, 21.27], [1.936, -0.079, 25.468], [2.192, 8.739, 21.406], [0.833, 6.939, 21.789], [3.232, 5.17, 25.094], [2.734, 3.809, 18.414], [5.815, 3.422, 23.991], [3.385, -0.137, 21.683], [9.627, 6.923, 25.521], [4.382, 3.421, 25.519], [1.938, 6.924, 25.469], [6.06, 8.807, 19.948], [8.572, 3.544, 21.72], [8.475, 8.67, 25.089], [1.972, 5.174, 23.513], [-0.556, 1.673, 23.7], [4.691, 8.673, 23.701], [0.867, 3.411, 21.939], [8.477, 1.672, 25.09], [4.809, -0.047, 20.134], [-0.303, 0.13, 20.11], [4.378, -0.078, 25.521], [2.318, 1.685, 21.463], [7.185, -0.076, 25.454], [9.625, -0.078, 25.518], [-0.243, 6.832, 20.042], [6.06, 5.553, 16.846], [7.188, 3.424, 25.467], [6.092, 6.839, 21.767], [5.808, -0.077, 23.989], [7.219, 1.68, 23.506], [7.368, 8.651, 21.433], [-0.553, 5.174, 23.705], [9.629, 3.42, 25.52], [0.819, -0.108, 21.848], [0.562, -0.078, 23.996], [8.476, 5.17, 25.092], [6.022, 3.316, 21.791], [9.007, 5.167, 19.739], [5.811, 6.922, 23.988], [4.15, 5.242, 20.133], [2.48, 5.216, 21.485], [4.064, 6.941, 17.952], [3.758, 0.371, 14.47], [1.97, 1.669, 23.514], [7.444, 5.201, 21.225], [4.692, 1.673, 23.7], [7.455, 1.73, 21.381], [1.055, 5.097, 20.034], [1.246, 4.54, 17.908], [5.824, 1.301, 15.945], [4.376, -0.094, 16.195], [0.813, 8.693, 19.804], [0.12, 8.577, 16.69], [-0.082, 3.433, 18.28], [8.602, -0.289, 21.311], [5.081, 2.884, 17.983], [8.415, 9.339, 15.573], [2.124, 8.389, 17.823], [3.385, 7.096, 21.51], [4.17, 6.37, 16.138], [6.441, 1.788, 17.604], [0.941, 1.706, 20.038], [9.155, 9.573, 17.323], [5.153, 6.592, 14.579], [1.086, 4.611, 16.134], [-0.15, 0.217, 18.017], [7.79, 0.376, 17.639], [4.906, 8.775, 15.992], [3.71, 4.75, 16.015], [0.133, 6.582, 15.752], [3.372, 3.425, 21.63], [7.568, 3.242, 17.412], [2.744, -0.239, 16.868], [3.206, 10.098, 11.946], [4.906, 8.248, 12.618], [7.361, 5.194, 17.965], [2.535, 7.166, 15.852]]}, "run_times": ["melt and quench of 2 cells with the learned potential PET-MAD, 64 runs (173 atoms): 2,105 to 6,368 s each on 4 vCPUs (AMD EPYC, Intel Xeon).", "r²SCAN relaxation, 128 runs (173 atoms): 142 to 796 s each on 16 vCPUs (AMD EPYC, Intel Xeon).", "HSE06 single point, 4 runs (173 atoms): 520 to 941 s each on 16 vCPUs (AMD EPYC, Intel Xeon)."]}